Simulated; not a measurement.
{"formula": "NbCuGa", "space_group": "I4/mmm", "property": "relaxed structure and formation energy", "method": {"name": "r²SCAN", "program": "dft", "known_error": "On alloys and other crystals with few anions or none in our tests, it missed measured formation enthalpies by 0.05 eV per atom and volumes by 1.5% on average. Its competing phases and elements may have used any of our builds. Put on one zero, their energies agreed within 0.13 meV per atom in nine of ten, but about one magnetic run in fifty ended in another state."}, "notes": ["A learned potential took the relaxation's first steps, and DFT finished it. No distortion of lower symmetry was looked for, except any that an order of spins or orbitals brings, so the crystal may be unstable against one.", "The hull is built from a list of measured and predicted phases of these elements, in the same method. Most of those were relaxed by a learned potential and then loosely by DFT, which in a few left the potential's cell as it was.", "In our tests the cohesive energies of 22 transition metals missed by 0.4 eV per atom on average, and a compound carries its elements' errors in proportion.", "The states at the Fermi level are averaged over about 0.1 eV.", "The formation energy is relative to bcc Nb, fcc Cu and α-Ga."], "structure": {"cell": {"a": 3.655, "c": 13.311}, "sites": [["Nb", "4e", 0, 0, 0.175], ["Cu", "4c", 0, 0.5, 0], ["Ga", "4e", 0, 0, 0.3739]], "relaxed_in": "r²SCAN", "before_relaxation": {"source": "a calculated one from the Alexandria database", "space_group": "I4/mmm", "cell": {"a": 3.686, "c": 13.45}, "sites": [["Nb", "4e", 0, 0, 0.1754], ["Cu", "4c", 0, 0.5, 0], ["Ga", "4e", 0, 0, 0.3733]]}}, "values": {"formation_energy_eV_per_atom": -0.256, "energy_above_hull_meV_per_atom": 65, "cohesive_energy_eV_per_atom": 4.65, "band_gap_eV": 0.0, "states_at_fermi_level_per_eV_per_atom": 0.41, "unenhanced_sommerfeld_coefficient_mJ_per_K2_per_mol_of_atoms": 0.96, "density_g_per_cm3": 8.45, "volume_Å3_per_atom": 14.82, "magnetic_order": "none", "dimensions_of_bonding": 3, "is_polar": false, "nearest_neighbours_Å": {"Cu–Ga": 2.48, "Nb–Ga": 2.65}, "neighbours": {"Nb": "5 Ga (1 at 2.65 and 4 at 2.67 Å), 4 Cu at 2.96 Å and 4 Nb at 3.27 Å", "Cu": "4 Ga at 2.48 Å, 4 Cu at 2.58 Å and 4 Nb at 2.96 Å [cuboctahedron]", "Ga": "4 Cu at 2.48 Å and 5 Nb (1 at 2.65 and 4 at 2.67 Å)"}, "shortest_distances_of_other_pairs_Å": {"Ga–Ga": 3.36}, "lowest_mixture_of_other_formulas": [{"formula": "Nb2CuGa3", "space_group": "Cmcm", "share_of_atoms": 0.4, "formation_energy_eV_per_atom": -0.398, "structure_is_from": "our own calculations"}, {"formula": "Nb3Ga2", "space_group": "P4/mbm", "share_of_atoms": 0.333, "formation_energy_eV_per_atom": -0.449, "structure_is_from": "the Materials Project"}, {"formula": "Cu", "share_of_atoms": 0.267}], "energy_above_that_mixture_meV_per_atom": 52}, "notes_on_the_results": {"notes": ["The crystal lies 65 meV per atom above another structure of this formula, one from our own calculations in space group Cmcm. That structure has a formation energy of −0.321 eV per atom and 14.3 Å³ per atom, and is listed with 12 atoms in its primitive cell. On its own mesh of k-points, that structure's gap is zero in r²SCAN.", "No lower state came from starting with parallel or opposed spins."]}, "run_times": {"relaxation_and_ground_state": ["The learned potential PET-MAD, first guess at the structure, which DFT may not use (6 atoms): 12 s on 4 vCPUs (AMD EPYC).", "r²SCAN single point, 12 runs: from 7 s (6 atoms, 392 k-points, light settings) to 33 s (12 atoms, 200 k-points, spin-polarised, light settings) on 4 vCPUs (Intel Xeon), summing to 3.3 min.", "r²SCAN relaxation (6 atoms, 400 k-points, 6 steps): 12 s on 4 vCPUs (Intel Xeon).", "r²SCAN single point with band energies (6 atoms, 512 k-points, bands at 223 k-points): 11 s on 4 vCPUs (AMD EPYC).", "Together these used 16 vCPU-minutes."]}}